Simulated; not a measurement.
{"formula": "EuPO4", "space_group": "P2_1/c", "property": "relaxed structure and ground state", "method": {"name": "HSEsol", "program": "dft", "in_general": "The crystal is relaxed with density functional theory in a plane-wave PAW code, using HSEsol, a hybrid of PBEsol with a quarter of exact exchange at short range, with spin. DFT starts from a learned potential's guess (PET-MAD or PET-OMat) where that lies near the starting structure, and from the starting structure too where the guess goes far. A few collinear magnetic orders are tried wherever a moment survives, and the relaxation keeps the starting symmetry unless such an order lowers it. All this is at 0 K, for perfectly ordered crystals, without zero-point energy, spin–orbit coupling, a Hubbard U or long-range dispersion forces. Here r²SCAN relaxes each crystal first and searches its magnetic orders. HSEsol then relaxes it again on a coarser k-mesh, and its energy is corrected to the usual mesh by the change that r²SCAN shows between the two. In HSE06, where we tested it, that leaves an error of about 2 meV per atom in an insulator, and up to 20 in a metal. Where both functionals give a crystal no moments and a gap of over 0.15 eV, and r²SCAN shows that the coarser mesh displaces its structure, that is corrected in the same way.", "caveats": ["HSEsol keeps HSE06's screening length, which HSE06's authors chose partly by its agreement with 13 solids' measured band gaps, and this crystal may have been among them."]}, "notes": ["Eu's 4f electrons are in the valence. Functionals often place such levels poorly, and we haven't tested HSEsol on them."], "caution": "Some of these results are doubtful; see the notes after them.", "values": {"volume_Å3_per_atom": 11.51, "density_g_per_cm3": 5.94, "formation_energy_eV_per_atom": -2.972, "band_gap_eV": 3.09, "least_direct_gap_eV": 3.09, "magnetic_order": "ferromagnetic", "net_spin_moment_μB_per_formula_unit": 6.0, "largest_atomic_spin_moment_μB": 5.91}, "structure": {"cell": {"a": 6.296, "b": 6.831, "c": 7.96, "beta": 126.18}, "sites": [["Eu", "4e", 0.1865, 0.1567, 0.2808], ["P", "4e", 0.3101, 0.6618, 0.1973], ["O", "4e", 0.1188, 0.664, 0.6165], ["O", "4e", 0.1855, 0.5031, 0.2487], ["O", "4e", 0.342, 0.6023, 0.0279], ["O", "4e", 0.4082, 0.2112, 0.1206]], "relaxed_in": "HSEsol", "starting_structure": "a measured one from the Crystallography Open Database", "before_relaxation": {"space_group": "P2_1/c", "cell": {"a": 6.349, "b": 6.862, "c": 8.017, "beta": 126.26}, "sites": [["Eu", "4e", 0.1839, 0.156, 0.2815], ["P", "4e", 0.3101, 0.6615, 0.1971], ["O", "4e", 0.1184, 0.665, 0.6167], ["O", "4e", 0.1896, 0.5012, 0.2487], ["O", "4e", 0.3373, 0.6022, 0.0257], ["O", "4e", 0.4085, 0.2135, 0.1204]]}}, "measured": ["Measured at an unlisted temperature: a = 6.349 Å, b = 6.862 Å, c = 8.017 Å and β = 126.26° (Ni et al., American Mineralogist 80, 21, 1995; COD 9001652). The relaxed volume is 1.9% smaller. In the measured cell, the relaxed fractional coordinates put every atom within 0.03 Å of its measured place."], "notes_on_the_results": {"notes": ["Relaxed EuPO₄: space group P2_1/c, 24 atoms in the primitive cell, 11.51 Å³ per atom, 5.94 g/cm³", "Neighbours: Eu has 9 O at 2.37 to 2.78 Å [1 more O at 3.19 Å]. P has 4 O (1 at 1.52, 2 at 1.53 and 1 at 1.54 Å). O1 has 1 P at 1.54 Å and 3 Eu (1 at 2.46, 1 at 2.55 and 1 at 2.78 Å). O2 has 1 P at 1.53 Å and 2 Eu at 2.38 and 2.45 Å. O3 has 1 P at 1.53 Å and 2 Eu at 2.38 and 2.44 Å. O4 has 1 P at 1.52 Å and 2 Eu at 2.37 and 2.41 Å. The shortest Eu–P distance is 3.07 Å.", "Formation energy: −2.972 eV per atom, from distorted bcc Eu (space group Cmme, antiferromagnetic in the lowest state that our search found in HSEsol), black P (space group Cmce; measured enthalpies start from red P or else from white P, which lies higher) and O₂ molecules.", "A moment of about 6 μB marks Eu as trivalent, or nearly so. The real trivalent ion has no moment in its ground state, since its orbital moment, which is left out here, cancels its spin. Functionals also tend to put its one empty majority-spin 4f level too low, which can make a gap far too narrow.", "Magnetism: ferromagnetic, with a net moment of 6.00 μB per formula unit (μ₀M = 1.012 T). The moments within atomic spheres, whose radii are about 0.4 of each atom's shortest bond and so grow with it, are Eu 5.91 μB. r²SCAN searched the magnetic orders from 13 collinear starts, and its best with opposed spins was then relaxed in HSEsol, as were parallel spins. In HSEsol it lies 0.0 meV per Eu below them, which is too little to rank them. In r²SCAN itself, the best order with opposed spins lies 2.2 meV per Eu above parallel spins.", "r²SCAN had relaxed the crystal to 11.89 Å³ per atom.", "Band gap (HSEsol): 3.09 eV, direct, at the zone-boundary point k = (0.5, 0, 0). Both edges belong to the majority spin. On this structure r²SCAN's gap is 0.46 eV, from a point near k = (0.31, 0, 0.24) to the zone-boundary point k = (0.5, 0.5, 0), and its least direct gap within one spin is 0.48 eV. Here k is in the reciprocal axes of the conventional cell."], "on_the_method": {"caveats": ["A moment of about 6 μB marks Eu as trivalent, or nearly so. The real trivalent ion has no moment in its ground state, since its orbital moment, which is left out here, cancels its spin. Functionals also tend to put its one empty majority-spin 4f level too low, which can make a gap far too narrow."]}}, "run_times": {"this_calculation": ["The learned potential PET-OMat, first guess at the structure, which DFT may not use (24 atoms): 8 s on 4 vCPUs (AMD EPYC).", "r²SCAN single point, 2 runs (24 atoms, spin-polarised): 15 s (24 k-points) and 23 s (36 k-points) on 4 vCPUs (AMD EPYC).", "r²SCAN single point, 21 runs (spin-polarised): from 8 s (24 atoms, 40 k-points, light settings) to 49 s (48 atoms, 72 k-points) on 16 vCPUs, summing to 6.0 min.", "r²SCAN relaxation (24 atoms, 72 k-points, spin-polarised, 6 steps): 55 s on 16 vCPUs (Intel Xeon).", "HSEsol single point, 2 runs (24 atoms, 24 k-points, spin-polarised): 8.2 to 16 min each on 16 vCPUs (AMD EPYC).", "HSEsol single point, 2 runs (48 atoms, 12 k-points, spin-polarised): 15 to 16 min each on 32 vCPUs (AMD EPYC).", "PBEsol+U single point, 4 runs (spin-polarised): from 10 s (24 atoms, 12 k-points) to 23 s (48 atoms, 8 k-points) on 4 vCPUs (AMD EPYC), summing to 61 s.", "PBEsol+U search for the lowest filling of the orbitals (24 atoms, 12 k-points, spin-polarised, light settings): 2.0 min on 4 vCPUs (AMD EPYC).", "PBEsol+U search for the lowest filling of the orbitals (48 atoms, 8 k-points, spin-polarised, light settings): 2.1 min on 16 vCPUs (AMD EPYC).", "HSEsol relaxation (24 atoms, 24 k-points, spin-polarised, 8 steps): 48 min on 16 vCPUs (AMD EPYC).", "HSEsol relaxation (48 atoms, 12 k-points, spin-polarised, 7 steps): 70 min on 32 vCPUs (AMD EPYC).", "r²SCAN single point with band energies, 2 runs (24 atoms, 144 k-points, spin-polarised): 37 s (bands at 153 k-points) and 45 s (bands at 24 k-points) on 16 vCPUs (AMD EPYC).", "HSEsol single point with band energies (24 atoms, 30 k-points, bands at 3 k-points, spin-polarised): 8.0 min on 16 vCPUs (AMD EPYC).", "Together these used 78 vCPU-hours."]}}